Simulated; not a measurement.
{"formula": "InGa5Sn", "space_group": "P4/mmm", "property": "orbital make-up of the electronic states", "method": {"name": "r²SCAN, with Löwdin's projections of the states", "program": "our DFT code", "known_error": "In our tests on 61 crystals, our DFT code and VASP agreed within 0.05 eV on a centre and 1 point on a share nine times in ten, but another choice of orbitals often changes a share by 10 to 60% of itself, and typically moves a centre by 0.1 eV, or by 0.3 for an early metal's d and 0.7 for a metal's p."}, "notes": ["Our DFT code projects the states on free atoms' orbitals, made orthogonal by Löwdin's method, and our own script averages over energy, so counts and shares are approximate.", "A shell's centre is the mean energy of the middle 80% of its filled states, over all its element's atoms, and its marks are the means around their 10% and 90% points. Its count includes its share of the bonds, so a formally empty shell has one too.", "Energies are from the Fermi level, and states are counted down to −17 eV. A shell may have gaps between its marks, so its centre is a mean and needn't be a level. Weight in a distant band can pull a mark far out, and the centre too.", "Densities of states are of both spins, and are converged to about 5%, except beside narrow peaks and in dips. Those at the Fermi level are averaged over about 0.1 eV, so beside a steep edge they take in its tail.", "The rest of the states lies in shells that aren't named, such as most elements' outer s, or in no orbital, as between the atoms.", "These states are calculated without spin–orbit coupling, which would split In 5p and Sn 5p.", "The remaining notes are on the crystal's structure and ground state.", "r²SCAN puts grey tin, the reference for Sn, about 0.1 eV per atom too far below white tin, the metal (against the real difference in Mehl et al., arXiv:2010.07168). So a metal's formation energy can be about 0.1 eV too high for each Sn atom, as our fit to measured intermetallics also finds, with a wide scatter. That changes its energy above the hull only where elemental Sn is a competing phase."], "values": {"filled_shells": {"In 5s": {"electrons_per_atom": 1.1, "centre_eV": -4.96, "lower_mark_eV": -9.8, "upper_mark_eV": -0.9}, "In 5p": {"electrons_per_atom": 1.7, "centre_eV": -4.66, "lower_mark_eV": -9.4, "upper_mark_eV": -0.9}, "Ga 4s": {"electrons_per_atom": 1.3, "centre_eV": -5.33, "lower_mark_eV": -9.7, "upper_mark_eV": -1.2}, "Ga 4p": {"electrons_per_atom": 1.8, "centre_eV": -3.95, "lower_mark_eV": -9.0, "upper_mark_eV": -0.6}, "Sn 5s": {"electrons_per_atom": 1.4, "centre_eV": -6.64, "lower_mark_eV": -10.0, "upper_mark_eV": -1.9}, "Sn 5p": {"electrons_per_atom": 2.3, "centre_eV": -3.35, "lower_mark_eV": -7.9, "upper_mark_eV": -0.5}}, "states_at_the_fermi_level_per_eV_per_atom": 0.4, "mean_states_per_eV_per_atom_in_ranges_from_the_fermi_level": {"−1.5 to 0 eV": 0.41, "−0.3 to 0 eV": 0.42, "0 to 0.3 eV": 0.4, "0 to 1.5 eV": 0.41}, "shares_at_the_fermi_level_percent": {"Ga 4p": 50, "Ga 4s": 19, "Sn 5p": 17, "In 5p": 6, "In 5s": 5, "Sn 5s": 2, "the rest": 2}, "states_at_the_fermi_level_per_eV_per_atom_of_its_element": {"In 5s": 0.14, "In 5p": 0.17, "Ga 4s": 0.11, "Ga 4p": 0.28, "Sn 5s": 0.067, "Sn 5p": 0.47}}, "structure": {"cell": {"a": 4.048, "c": 9.131}, "sites": [["In", "1a", 0, 0, 0], ["Ga", "1c", 0.5, 0.5, 0], ["Ga", "4i", 0, 0.5, 0.2631], ["Sn", "1d", 0.5, 0.5, 0.5]], "relaxed_in": "r²SCAN", "starting_structure": "a calculated one from the Alexandria database"}, "ground_state": {"method": "r²SCAN", "program": "our DFT code", "energy_above_hull_meV_per_atom": 169, "magnetic_order": "none"}, "notes_on_the_results": {"notes": ["Within 1.5 eV of the Fermi level the density of states, per eV and atom and averaged over about 0.1 eV, is highest (0.44) at +1.25 eV. Within 1.5 eV of the Fermi level it is lowest (0.36) at +0.80 eV."]}, "run_times": {"this_property": ["Our DFT code, r²SCAN single point with density of states (7 atoms, 324 k-points, 2,048-point k-mesh for the density of states): 73 s on 4 vCPUs (Intel Xeon)."]}}